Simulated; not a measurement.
{"formula": "AgAuS", "space_group": "P2_1/m", "property": "relaxed structure and formation energy", "method": {"name": "r²SCAN+rVV10", "program": "our DFT code", "known_error": "On compounds with a large volume per atom in our tests, it missed measured formation enthalpies by 0.06 eV per atom and volumes by 1.7% on average. Its competing phases and elements may have used one too. Put on one zero, their energies agreed within 0.13 meV per atom in nine of ten, but about one magnetic run in fifty ended in another state."}, "notes": ["The values with spin–orbit coupling rest on a further run, with no atom moved. All the others leave it out. In our tests on six compounds, our DFT code and VASP differed by 0.01 eV per atom on average in the coupling's effect on the formation energy.", "The hull is built from a list of measured and predicted phases of these elements, in the same method. Most of those were relaxed by a learned potential and then loosely by DFT, which in a few left the potential's cell as it was.", "In our tests the cohesive energies of 22 transition metals missed by 0.4 eV per atom on average, and a compound carries its elements' errors in proportion.", "The formation energy is relative to fcc Ag, fcc Au and orthorhombic S₈.", "r²SCAN+rVV10 puts Cu's and Ag's filled d levels too high, so such a compound's gap is typically 0.6 to 1.1 eV too narrow, and can close.", "With spin–orbit coupling a gap in r²SCAN+rVV10 is usually too narrow, so it needn't be nearer the real one than the gap without."], "caution": "Some of these results are doubtful; see the notes after them.", "values": {"formation_energy_eV_per_atom": -0.046, "energy_above_hull_meV_per_atom": 69, "cohesive_energy_eV_per_atom": 3.4, "band_gap_eV": 0.42, "gap_is_direct": true, "least_direct_gap_eV": 0.42, "density_g_per_cm3": 8.52, "volume_Å3_per_atom": 21.88, "magnetic_order": "none", "formation_energy_with_spin_orbit_eV_per_atom": -0.035, "band_gap_with_spin_orbit_eV": 0.31, "least_direct_gap_with_spin_orbit_eV": 0.31, "dimensions_of_bonding": 3, "is_polar": false, "nearest_neighbours_Å": {"Au–S": 2.35, "Ag–S": 2.51}, "neighbours": {"Ag": "4 S (2 at 2.51 and 2 at 2.98 Å, the nearest two 180° apart), 2 Au at 2.87 Å and 2 Ag at 2.97 Å", "Au": "2 S at 2.35 Å (180° apart), 2 Ag at 2.87 Å and 2 Au at 2.97 Å", "S": "2 Au at 2.35 Å and 4 Ag (2 at 2.51 and 2 at 2.98 Å)"}, "lowest_mixture_of_other_formulas": [{"formula": "Ag3Au5S4", "space_group": "P1", "share_of_atoms": 0.667, "formation_energy_eV_per_atom": -0.101, "structure_is_from": "our own calculations"}, {"formula": "Ag3AuS2", "space_group": "I4_132", "share_of_atoms": 0.333, "formation_energy_eV_per_atom": -0.118, "structure_is_from": "the Materials Project"}], "energy_above_that_mixture_meV_per_atom": 60}, "measured": ["Measured on AuAgS (petrovskaite): density 9.44 g/cm³ (X-ray density)."], "structure": {"cell": {"a": 4.086, "b": 5.931, "c": 5.744, "beta": 70.55}, "sites": [["Ag", "2a", 0, 0, 0], ["Au", "2c", 0, 0, 0.5], ["S", "2e", 0.3313, 0.25, 0.1965]], "relaxed_in": "r²SCAN+rVV10", "before_relaxation": {"source": "a calculated one, made by putting other elements into a structure from the Materials Project or the Crystallography Open Database and relaxing it with the learned potential PET-OMat", "space_group": "P2_1/m", "cell": {"a": 5.125, "b": 5.964, "c": 5.767, "beta": 93.21}, "sites": [["Ag", "2a", 0, 0, 0], ["Au", "2c", 0, 0, 0.5], ["S", "2e", 0.2439, 0.25, 0.2759]]}}, "notes_on_the_results": {"notes": ["DFT reaches this structure both by itself and after a learned potential has taken the relaxation's first steps. No distortion of lower symmetry was looked for, except any that an order of spins or orbitals brings, so the crystal may be unstable against one.", "With a gap as narrow as this crystal's, r²SCAN+rVV10 can put the wrong valley lowest, as it does in Ge.", "The crystal's relaxation moved far from the starting structure.", "Through its 4 S, Ag shares edges with 4 Ag, and corners with 4 Ag (Ag–S–Ag 133°). That count leaves out Au.", "The crystal's strongest bonds, judged by their lengths, formed layers before its relaxation, and now form a three-dimensional network. A bond that joins them, Ag–S, has shortened from 4.52 to 2.98 Å.", "The crystal lies 69 meV per atom above another structure of this formula, one from our own calculations in space group Cc. That structure has a formation energy of −0.116 eV per atom and 19.7 Å³ per atom, and is listed with 12 atoms in its primitive cell. On its own mesh of k-points, that structure's gap is 0.8 eV in r²SCAN+rVV10 (a full calculation, which looks between those k-points, may find it up to 1 eV narrower, or closed).", "No moments survive from a start with parallel spins.", "The band gap is direct, at Γ.", "Spin–orbit coupling changes the gap by at most a third, and on average narrows the direct gaps by under a third of the least one, so the bands are taken not to be inverted by it."]}, "run_times": {"relaxation_and_ground_state": ["Our DFT code, r²SCAN+rVV10 single point, 5 runs (6 atoms): from 6 s (90 k-points) to 16 s (320 k-points) on 4 vCPUs (AMD EPYC), summing to 55 s.", "Our DFT code, r²SCAN+rVV10 relaxation, 2 runs (6 atoms): 9 s (280 k-points, 4 steps) and 26 s (150 k-points, 9 steps) on 16 vCPUs.", "Our DFT code, r²SCAN+rVV10 relaxation, 2 runs (6 atoms): 12 s (36 k-points, 10 steps) and 12 s (72 k-points, 5 steps) on 4 vCPUs (AMD EPYC).", "Our DFT code, r²SCAN+rVV10 single point with band energies (6 atoms, 162 k-points, bands at 273 k-points): 10 s on 16 vCPUs (AMD EPYC).", "Our DFT code, r²SCAN+rVV10 single point with band energies (6 atoms, 162 k-points, bands at 5 k-points): 10 s on 4 vCPUs (AMD EPYC).", "Our DFT code, r²SCAN+rVV10+SOC single point with band energies, 2 runs (6 atoms, 90 k-points): 8 s (bands at 13 k-points) and 8 s (with a search for the band edges over many further k-points) on 16 vCPUs (AMD EPYC).", "Together these used 22 vCPU-minutes."]}}